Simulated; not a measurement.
{"guest": "Hf", "face": "hexagonal MoSi₂(10-11)", "about": "Hf in place of Si, from the face inwards. That bears on whether it gathers at the face of a growing film of MoSi2, or is buried in it. The face was cut from the crystal with a = 4.61, c = 6.60 Å, with Si outermost.", "method": "Plane-wave PAW DFT in VASP 6.6.1, with its usual datasets at 450 eV. rev-vdW-DF2 made the structures, from the proposals of the learned potential PET-MAD. RPBE, BEEF-vdW and r²SCAN+rVV10 are single points on those, with all lengths scaled to each one's own lattice. The face is an ideal one, in a small cell with no other defect, and energies are electronic unless they say otherwise. The slab is Mo18Si40, 10.2 Å thick with its lowest 18 atoms held, in a cell of 0.71 nm² by 23.8 Å. Its k-mesh is 3×3 for structures and 4×4 shifted for energies, which are extrapolated from a Gaussian smearing of 0.2 eV, and have a dipole correction. The slab's runs have no spin, and each state was tested for a magnet from one start in rev-vdW-DF2. Against rev-vdW-DF2's, lengths are +0.5% in RPBE, +0.0% in BEEF-vdW, -0.5% in r²SCAN+rVV10. The guest is counted from solid Hf, and the atom that it replaces from solid Si, which needn't be in equilibrium with this compound.", "search": "One Si atom was replaced in each of 4 of its planes. At each site, PET-MAD relaxed 32 starts up to 1.5 Å off the site, and DFT the lowest one or two that stayed within 2.4 Å of it and left the other atoms on theirs. Any structure in which whole planes of the film had slid was set aside, even if lower, since these values are for the unfaulted film. The guest may be lower between the atoms, on top of the face, or where a neighbour has filled the site, none of which is sought here, and nor is any barrier.", "known_errors": ["Our check against measurements, mostly quoted ones, had only lone atoms in pure metals, with no halogen and only two on a lattice site. It added the interstitials' zero-point energies. For the deepest H's energy against the enthalpy of solution in the bulk, in 14 cases (H), rev-vdW-DF2 was off by a mean 0.11 eV (24% of their mean size), and by 21% in the changes between them, which met our mark. The first figure is 42% in RPBE, 52% in BEEF-vdW and 23% in r²SCAN+rVV10. For the face's state against the deepest, beside the enthalpy of segregation, in 15 cases (C, S, Si and H), rev-vdW-DF2 was off by a mean 0.29 eV (23% of their mean size), and by 56% in the changes between them, which missed our mark. The first figure is 25% in RPBE, 25% in BEEF-vdW and 30% in r²SCAN+rVV10. Those on a lattice site were off by 0.70 eV (50%) and 0.75 eV (79%), against measurements that we had marked beforehand as weak.", "In random samples, the differences between a case's states and tops moved by a mean 0.01 eV (1% of their mean size) and at most 0.10 eV, in 174 cases, with two more k-points each way in rev-vdW-DF2. Lone atoms' formation energies then moved by a mean 0.01 eV (1% of their mean size) and at most 0.14 eV, in 171 cases. The Bader charges' grid wasn't tested.", "Our DFT code, a second code with its own datasets, differed on the energies between states and tops by a mean 0.02 eV (1% of their mean size) and at most 0.14 eV, in 122 cases, and in r²SCAN+rVV10 by a mean 0.02 eV (1% of their mean size) and at most 0.15 eV, in 122 cases. It didn't repeat the formation energies.", "On lattice sites, a larger slab moved those differences in rev-vdW-DF2 by a mean 0.11 eV (13% of their mean size) and at most 0.53 eV, in 18 cases, and the formation energies by a mean 0.09 eV (5% of their mean size) and at most 0.59 eV, in 20 cases.", "Between the atoms, a larger slab moved those differences in rev-vdW-DF2 by a mean 0.08 eV (4% of their mean size) and at most 0.37 eV, in 9 cases, and the formation energies by a mean 0.05 eV (4% of their mean size) and at most 0.20 eV, in 9 cases.", "With three times the starts, on the same potential, 1 of 119 states and 1 of 15 tops were new or over 0.05 eV lower."], "sites": [{"site_under_the_outermost_atoms_Å": 0.0, "the_guest_lies": "in the site", "formation_energy_eV": {"rev-vdW-DF2": -0.02, "RPBE": -0.03, "BEEF-vdW": -0.03, "r²SCAN+rVV10": -0.13, "range": "0.11 eV, of values near zero", "signs": "too near zero to tell"}, "energy_over_that_at_4.5_Å_eV": {"rev-vdW-DF2": -1.36, "RPBE": -1.49, "BEEF-vdW": -1.49, "r²SCAN+rVV10": -1.56, "range": "0.20 eV, 14% of their mean size", "signs": "agree"}, "in_rev-vdW-DF2": {"move_off_the_site_Å": 0.23, "height_over_the_clean_face's_outermost_atoms_Å": 0.16, "nearest_neighbours_Å": {"Si": [2.72, 2.73, 3.02, 3.11, 3.22], "Mo": [2.72, 2.82, 2.83]}, "bader_charge_e": 1.11, "largest_move_of_a_film_atom_Å": 0.23, "it_and_its_neighbours_Å": "Hf 0.00 0.00 0.16; Si 1.21 0.42 -2.23; Mo 1.17 -2.02 -1.23; Si -2.61 -0.79 0.06; Mo -0.16 2.45 -1.23; Mo -1.29 -0.34 -2.34; Si 2.94 -0.31 -0.46; Si -1.27 -2.66 -0.84; Si -2.51 1.67 -0.97"}}, {"site_under_the_outermost_atoms_Å": 0.6, "the_guest_lies": "in the site", "formation_energy_eV": {"rev-vdW-DF2": -0.17, "RPBE": -0.2, "BEEF-vdW": -0.2, "r²SCAN+rVV10": -0.29, "range": "0.12 eV, 56% of their mean size", "signs": "agree"}, "energy_over_that_at_4.5_Å_eV": {"rev-vdW-DF2": -1.5, "RPBE": -1.66, "BEEF-vdW": -1.66, "r²SCAN+rVV10": -1.72, "range": "0.22 eV, 13% of their mean size", "signs": "agree"}, "in_rev-vdW-DF2": {"move_off_the_site_Å": 0.49, "height_over_the_clean_face's_outermost_atoms_Å": -0.12, "nearest_neighbours_Å": {"Si": [2.73, 2.75, 2.89, 3.01, 3.16], "Mo": [2.81, 2.85, 3.01]}, "bader_charge_e": 1.18, "largest_move_of_a_film_atom_Å": 0.1, "it_and_its_neighbours_Å": "Hf 0.00 0.00 -0.12; Si -1.69 0.48 -2.21; Si 2.69 -0.54 0.05; Mo 0.07 2.29 -1.76; Mo -1.78 -1.93 -1.23; Si 1.36 0.24 -2.66; Mo 1.43 -2.17 -1.64; Si -3.01 0.03 0.01; Si 2.51 1.74 -0.93"}}, {"site_under_the_outermost_atoms_Å": 2.7, "the_guest_lies": "in the site", "formation_energy_eV": {"rev-vdW-DF2": 0.91, "RPBE": 1.03, "BEEF-vdW": 1.03, "r²SCAN+rVV10": 0.96, "range": "0.12 eV, 12% of their mean size", "signs": "agree"}, "energy_over_that_at_4.5_Å_eV": {"rev-vdW-DF2": -0.42, "RPBE": -0.42, "BEEF-vdW": -0.43, "r²SCAN+rVV10": -0.46, "range": "0.04 eV, 9% of their mean size", "signs": "agree"}, "in_rev-vdW-DF2": {"move_off_the_site_Å": 0.1, "height_over_the_clean_face's_outermost_atoms_Å": -2.68, "nearest_neighbours_Å": {"Mo": [2.67, 2.69, 2.75, 2.77, 2.83], "Si": [2.7, 2.71, 2.78, 2.79, 2.8, 2.96, 3.08, 3.12]}, "bader_charge_e": 1.19, "largest_move_of_a_film_atom_Å": 0.28, "it_and_its_neighbours_Å": "Hf 0.00 0.00 -2.68; Mo -1.34 2.00 -1.52; Mo 2.60 -0.59 -2.31; Si -0.01 2.34 -4.04; Si -1.84 -1.86 -3.36; Mo -1.85 0.59 -4.62; Mo -0.01 -2.57 -1.63; Si -1.45 -0.57 -0.38; Si 1.21 1.60 -0.74; Si 1.34 -2.10 -3.96; Mo 1.35 0.31 -5.15; Si 1.16 -0.83 -0.08; Si -3.03 0.17 -2.18; Si 2.43 1.82 -3.37"}}, {"site_under_the_outermost_atoms_Å": 4.5, "the_guest_lies": "in the site", "formation_energy_eV": {"rev-vdW-DF2": 1.33, "RPBE": 1.46, "BEEF-vdW": 1.46, "r²SCAN+rVV10": 1.43, "range": "0.13 eV, 9% of their mean size", "signs": "agree"}, "in_rev-vdW-DF2": {"move_off_the_site_Å": 0.08, "height_over_the_clean_face's_outermost_atoms_Å": -4.48, "nearest_neighbours_Å": {"Mo": [2.67, 2.71, 2.71, 2.73, 2.75], "Si": [2.69, 2.71, 2.71, 2.73, 2.77, 3.09, 3.14, 3.19]}, "bader_charge_e": 1.18, "largest_move_of_a_film_atom_Å": 0.2, "it_and_its_neighbours_Å": "Hf 0.00 0.00 -4.48; Mo 2.55 0.76 -4.51; Si -1.18 -1.60 -6.28; Si 1.08 0.32 -2.02; Mo -2.57 0.48 -5.17; Mo -1.44 -0.44 -2.23; Si -1.43 2.02 -3.38; Si -0.08 -2.47 -3.33; Mo -0.01 2.44 -5.69; Mo 1.33 -2.08 -5.70; Si 1.35 0.42 -6.86; Si 2.36 -1.63 -3.33; Si 1.09 2.71 -3.33; Si -2.48 -1.94 -3.98"}}], "run_times": ["rev-vdW-DF2 single points on a crystal at several volumes in VASP, 3 runs (2 to 9 atoms): 280 to 502 s each on 16 vCPUs (AMD EPYC, Intel Xeon).", "RPBE single points on a crystal at several volumes in VASP, 3 runs (2 to 9 atoms): 23 to 166 s each on 16 vCPUs (AMD EPYC, Intel Xeon).", "BEEF-vdW single points on a crystal at several volumes in VASP, 3 runs (2 to 9 atoms): 395 to 733 s each on 16 vCPUs (AMD EPYC).", "r²SCAN+rVV10 single points on a crystal at several volumes in VASP, 3 runs (2 to 9 atoms): 334 to 584 s each on 16 vCPUs (AMD EPYC, Intel Xeon).", "a search with the learned potential PET-MAD, 5 runs (58 atoms): 42 to 62 s each on 16 vCPUs (AMD EPYC).", "rev-vdW-DF2 relaxation of a slab in VASP, with the learned potential PET-MAD choosing the steps, 6 runs (58 atoms): 447 to 732 s each on 16 vCPUs (AMD EPYC, Intel Xeon).", "rev-vdW-DF2 single point on a slab in VASP, with Bader's charges by critic2, 5 runs (58 atoms): 407 to 573 s each on 16 vCPUs (AMD EPYC, Intel Xeon).", "RPBE, BEEF-vdW and r²SCAN+rVV10 single points on a slab in VASP, 5 runs (58 atoms): 1,502 to 2,288 s each on 16 vCPUs (AMD EPYC, Intel Xeon).", "rev-vdW-DF2 test for spin in VASP, 5 runs (58 atoms): 744 to 1,419 s each on 16 vCPUs (AMD EPYC, Intel Xeon)."]}